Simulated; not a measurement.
{"formula": "Hf3C2N", "space_group": "P-3m1", "property": "electric field gradients and quadrupole couplings", "method": {"name": "r²SCAN", "program": "dft", "known_error": "In our tests on 74 crystals, 83 quadrupole couplings of various elements lay typically 10% from the measured ones, and within 25% four times in five, though small ones can be far off."}, "notes": ["The gradients are for atoms at rest. Vzz is the tensor's principal value of largest size. A coupling is the size of eQVzz/h, for the isotope's tabulated quadrupole moment Q (Stone, IAEA, INDC(NDS)-0833, 2021). A site's number counts its element's sites in the structure's order.", "Spin–orbit coupling is left out, which can move the gradients at and beside Hf. In our tests it moved some heavy elements' by next to nothing, and Bi's in Bi₂Se₃ by over half."], "caution": "Some of these results are doubtful; see the notes after them.", "structure": {"cell": {"a": 3.258, "c": 7.98}, "sites": [["Hf", "1a", 0, 0, 0], ["Hf", "2d", "1/3", "2/3", 0.3286], ["C", "2d", "1/3", "2/3", 0.8281], ["N", "1b", 0, 0, 0.5]], "relaxed_in": "r²SCAN", "starting_structure": "a calculated one, made by putting other elements into a structure from the Materials Project or the Crystallography Open Database and relaxing it with the learned potential PET-OMat"}, "values": {"sites": {"Hf1": {"Vzz_1e21_V_per_m2": -1.36, "asymmetry": 0.0, "isotope": "177Hf", "quadrupole_coupling_size_MHz": 111, "highest_NQR_line_MHz": 23.8}, "Hf2": {"Vzz_1e21_V_per_m2": 3.13, "asymmetry": 0.0, "isotope": "177Hf", "quadrupole_coupling_size_MHz": 255, "highest_NQR_line_MHz": 54.7}, "C": {"Vzz_1e21_V_per_m2": 0.29, "asymmetry": 0.0}, "N": {"Vzz_1e21_V_per_m2": -0.8, "asymmetry": 0.0, "Vzz_axis": "along c", "isotope": "14N", "quadrupole_coupling_size_MHz": 0.395, "highest_NQR_line_MHz": 0.296}}}, "ground_state": {"method": "r²SCAN", "program": "dft", "energy_above_hull_meV_per_atom": 7, "magnetic_order": "none"}, "notes_on_the_results": {"notes": ["By Löwdin's projections, N's p orbital along the axis of Vzz holds 1.44 electrons, and the two across it 1.42 each on average. These counts move charge from anions to cations, so they compare only between sites with like neighbours, and to about 0.03 electron. In our tests an imbalance of under 0.2 electron followed the gradient poorly.", "At Hf1, Hf2 and C, a coarser mesh of k-points may change the gradient by up to a quarter, or by 0.04 × 10²¹ V/m² where it is small.", "The remaining notes are on the crystal's structure and ground state.", "The crystal lies 7 meV per atom above another structure of this formula, one from Alexandria in space group Immm."]}, "run_times": {"this_property": ["r²SCAN single point with electric field gradients (6 atoms, 6,561 k-points): 14 s on 16 vCPUs (AMD EPYC).", "r²SCAN single point with electric field gradients (6 atoms, 2,904 k-points): 26 s on 4 vCPUs (AMD EPYC).", "r²SCAN single point (6 atoms, 1,125 k-points): 14 s on 4 vCPUs (AMD EPYC).", "Together these used 6.4 vCPU-minutes."]}}